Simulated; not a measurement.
{"series": "Reduction of W(V) with 2 × L, at a net charge of 0, to W(IV), with no proton", "what_changes": "the ligand L", "about": "These values are gathered from the members' own records, and the series may have further members that aren't given here. A pair of members is compared in the methods that have both. The methods disagree on it if two put it in opposite orders, each by more than any stated margin, and it's otherwise too close to tell if one is within that margin. Signs are counted likewise. A percentage is null where the mean size is within the margin. Agreement between methods doesn't show that they're right.", "quantities": [{"quantity": "standard potential against the hydrogen electrode, in V, with 12 outer waters", "methods_and_checks": ["Single points in def2-TZVPD and SMD water, with any CCSD(T) in a local approximation (DLPNO) and near its basis limit, on B3LYP-D4's structures and vibrations of the lowest forms that a learned potential proposed, at 25 °C. Any CCSD(T) has ωB97M-V's outer waters. All methods share their arrangements, which scatter by about 6 kJ/mol a solute, so small differences between members may be chance. Against 76 potentials that were measured, or follow from measured constants, ωB97M-V's values with 12 outer waters were 0.20 V off on average (34% of their mean size), with a mean error of +0.12. The other methods' average misses were: PBE0-D3(BJ) 0.19, r²SCAN-D4 0.31, CCSD(T) 0.08 (on 12). Between like-charged cases that differ only in the ion or the ligand, the 104 changes were off by 35% of their measured mean size, and 96% of the 83 of 0.2 V or more had the right sign. Within one oxidation state, the 46 changes were off by 14% of their measured mean size, and 100% of the 35 of 0.2 V or more had the right sign. The check of ωB97M-V, whose marks were 0.3 V, 50% and 85%, was passed."], "members": [{"member": "chloride", "note": "[WOCl₂(OH)(H₂O)₂] + e⁻ ⇌ [WCl₂(OH)₃(H₂O)]⁻.", "ωB97M-V": -0.72, "PBE0-D3(BJ)": -0.8, "r²SCAN-D4": -0.96}, {"member": "fluoride", "note": "[WOF₂(OH)(H₂O)₂] + e⁻ ⇌ [WF₂(OH)₃(H₂O)]⁻.", "ωB97M-V": -1.06, "PBE0-D3(BJ)": -1.13, "r²SCAN-D4": -1.29}], "agreement": {"margin": 0.05, "all methods": {"on_each_member's_sign": {"agree": 2, "disagree": 0}, "on_each_pair's_order": {"agree": 1, "disagree": 0}}, "PBE0-D3(BJ) against ωB97M-V": {"on_each_member's_sign": {"agree": 2, "disagree": 0}, "on_each_pair's_order": {"agree": 1, "disagree": 0}, "mean_difference": -0.075, "mean_absolute_difference_as_percent_of_the_mean_size": 8.4, "mean_absolute_difference_in_changes_between_members_as_percent_of_their_mean_size": 2.9}, "r²SCAN-D4 against ωB97M-V": {"on_each_member's_sign": {"agree": 2, "disagree": 0}, "on_each_pair's_order": {"agree": 1, "disagree": 0}, "mean_difference": -0.235, "mean_absolute_difference_as_percent_of_the_mean_size": 26.4, "mean_absolute_difference_in_changes_between_members_as_percent_of_their_mean_size": 2.9}}}, {"quantity": "standard potential against the hydrogen electrode, in V, with no outer waters", "methods_and_checks": ["Single points in def2-TZVPD and SMD water, with any CCSD(T) in a local approximation (DLPNO) and near its basis limit, on B3LYP-D4's structures and vibrations of the lowest forms that a learned potential proposed, at 25 °C. Each species' form was chosen by ωB97M-V, allowing for outer waters, and so needn't be its lowest without them, or in another method. Against 76 potentials that were measured, or follow from measured constants, ωB97M-V's values with no outer waters were 0.47 V off on average (83% of their mean size), with a mean error of +0.43. The other methods' average misses were: PBE0-D3(BJ) 0.36, r²SCAN-D4 0.27, LC-ωPBE-D3(BJ) 0.44, CCSD(T) 0.29 (on 12). Between like-charged cases that differ only in the ion or the ligand, the 104 changes were off by 29% of their measured mean size, and 99% of the 83 of 0.2 V or more had the right sign. Within one oxidation state, the 46 changes were off by 18% of their measured mean size, and 100% of the 35 of 0.2 V or more had the right sign. The check of ωB97M-V, whose marks were 0.3 V, 50% and 85%, was missed."], "members": [{"member": "chloride", "note": "[WOCl₂(OH)(H₂O)₂] + e⁻ ⇌ [WCl₂(OH)₃(H₂O)]⁻.", "ωB97M-V": -0.49, "PBE0-D3(BJ)": -0.71, "r²SCAN-D4": -0.85, "LC-ωPBE-D3(BJ)": -0.6}, {"member": "fluoride", "note": "[WOF₂(OH)(H₂O)₂] + e⁻ ⇌ [WF₂(OH)₃(H₂O)]⁻.", "ωB97M-V": -0.95, "PBE0-D3(BJ)": -1.17, "r²SCAN-D4": -1.32, "LC-ωPBE-D3(BJ)": -1.06}], "agreement": {"margin": 0.05, "all methods": {"on_each_member's_sign": {"agree": 2, "disagree": 0}, "on_each_pair's_order": {"agree": 1, "disagree": 0}}, "PBE0-D3(BJ) against ωB97M-V": {"on_each_member's_sign": {"agree": 2, "disagree": 0}, "on_each_pair's_order": {"agree": 1, "disagree": 0}, "mean_difference": -0.22, "mean_absolute_difference_as_percent_of_the_mean_size": 30.6, "mean_absolute_difference_in_changes_between_members_as_percent_of_their_mean_size": 0.0}, "r²SCAN-D4 against ωB97M-V": {"on_each_member's_sign": {"agree": 2, "disagree": 0}, "on_each_pair's_order": {"agree": 1, "disagree": 0}, "mean_difference": -0.365, "mean_absolute_difference_as_percent_of_the_mean_size": 50.7, "mean_absolute_difference_in_changes_between_members_as_percent_of_their_mean_size": 2.2}, "LC-ωPBE-D3(BJ) against ωB97M-V": {"on_each_member's_sign": {"agree": 2, "disagree": 0}, "on_each_pair's_order": {"agree": 1, "disagree": 0}, "mean_difference": -0.11, "mean_absolute_difference_as_percent_of_the_mean_size": 15.3, "mean_absolute_difference_in_changes_between_members_as_percent_of_their_mean_size": 0.0}}}]}